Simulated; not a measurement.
{"material": "amorphous Zr₀.₈Al₀.₂O₁.₃₈N₀.₃₅ on GaN", "family": "amorphous insulators on GaN and silicon carbide", "design": {"channel": "GaN", "host": "Zr", "guest": "Al", "share": 0.2, "nitrogen": 0.2}, "what": "one periodic stack of amorphous Zr₀.₈Al₀.₂O₁.₃₈N₀.₃₅ and GaN(0001), with two interfaces", "formula": "Al8Ga120Zr33H18N136O63", "method": "Quenched from the melt with the learned potential PET-MAD, and partly relaxed in r²SCAN with the channel's inner planes held. The barriers use this stack's line-up, HSE06 edges for the channel, and dielectric-dependent PBE0 edges for the vibrating glass. The channel is two mirrored halves, whose backs are capped with hydrogen and face each other across a gap.", "check_against_measurements": {"summary": "Barriers for holes were compared with 18 photoemission values from three groups, mostly of simple oxides on GaN. A change of insulator within one group's values was 0.63 eV off, against 1.03 eV for predicting no change, but among the metal oxides alone it was hardly better than predicting no change. Barriers for electrons failed the same check (1.6 eV off, no better than no change), and oxynitrides, the interface's own dipole and the other properties are unchecked.", "properties": {"barrier for holes": {"bar": "missed, with an error in a change of 0.63 eV, where 0.5 was allowed and predicting no change gives 1.03", "least_change_taken_as_resolved": "0.65 eV"}}, "failed": {"barrier for electrons": "an error in a change of 1.63 eV, against a bar of 0.50 and 1.60 for predicting no change"}}, "known_limit": "Against 12 measured cases on GaN and SiC, ten of this method's conduction edges were within about 0.8 eV, as often high as low. MgO's was about 3 eV too low, and that of an oxide of Al and Ti 1.5 eV too high. So a change in the barrier for electrons between insulators was no better than predicting none.", "caveats": ["By our own rule, a cell is partly crystallised if its cations' strongest Bragg peak is over half a perfect crystal's. Glassy ones have 0.15 to 0.4 of it, and some lie between.", "The hybrid's gaps of these glasses can miss those of real films by about 2 eV either way. Silica's is 9.9 eV against a measured 8.9 (Afanas'ev and Stesmans, 2000), and MgO's barriers on GaN are 2.3 eV for holes and 0.1 for electrons, against a measured 1.2 and 2.8 (Supardan and colleagues, 2019)."], "against_photoemission": "This very pair wasn't compared. In the check's ZrO₂ on GaN, the insulator's conduction edge over the channel's valence edge is 0.32 eV below one group's measured value, and the barrier for holes is 0.75 eV above one group's measured value. Nitrogen moves the valence edge, and this design may miss by another amount.", "quench_ps": 13.8, "partly_crystallised": false, "strongest_bragg_peak_of_the_cations": 0.237, "barriers_ev": {"electrons": 0.99, "holes": 0.275}, "r2scan_gap_at_one_k_point_ev": 1.494, "largest_force_left_ev_angstrom": 0.087, "structure_from_learned_potential": {"lattice_angstrom": [[9.567, 5.524, 0.0], [-9.567, 5.524, 0.0], [0.0, 0.0, 45.995]], "sites_fractional": [["Ga", 0.9961, 0.4998, 0.6116], ["Ga", 0.168, 0.8333, 0.6102], ["Ga", 0.0, 0.0006, 0.6081], ["Ga", 0.1661, 0.3337, 0.6058], ["Ga", 0.3314, 0.6667, 0.6085], ["Ga", 0.3264, 0.1636, 0.6068], ["Ga", 0.4993, 0.5024, 0.6089], ["Ga", 0.6677, 0.8385, 0.6105], ["Ga", 0.4958, 0.9987, 0.6104], ["Ga", 0.6605, 0.3336, 0.6111], ["Ga", 0.8335, 0.6702, 0.6103], ["Ga", 0.8296, 0.1704, 0.6124], ["N", 0.1611, 0.6635, 0.5957], ["N", 0.3315, 0.9985, 0.5953], ["N", 0.163, 0.1661, 0.5938], ["N", 0.3329, 0.5009, 0.5943], ["N", 0.5002, 0.8355, 0.5957], ["N", 0.4966, 0.3329, 0.5961], ["N", 0.6692, 0.6716, 0.596], ["N", 0.8336, 0.0063, 0.5967], ["N", 0.6629, 0.1677, 0.5972], ["N", 0.8289, 0.4995, 0.5975], ["N", 0.0016, 0.8339, 0.5958], ["N", 0.9951, 0.3337, 0.5966], ["Ga", 0.1656, 0.666, 0.5536], ["Ga", 0.3332, 0.9988, 0.5532], ["Ga", 0.166, 0.1662, 0.5521], ["Ga", 0.334, 0.5007, 0.5526], ["Ga", 0.5005, 0.8339, 0.5536], ["Ga", 0.5004, 0.3338, 0.5534], ["Ga", 0.6676, 0.6679, 0.5537], ["Ga", 0.833, 0.0012, 0.554], ["Ga", 0.6662, 0.1666, 0.5543], ["Ga", 0.8329, 0.5, 0.5543], ["Ga", 0.0005, 0.833, 0.5535], ["Ga", 0.998, 0.3332, 0.5538], ["N", 0.0, 0.5, 0.5396], ["N", 0.1667, 0.8333, 0.5396], ["N", 0.0, 0.0, 0.5396], ["N", 0.1667, 0.3333, 0.5396], ["N", 0.3333, 0.6667, 0.5396], ["N", 0.3333, 0.1667, 0.5396], ["N", 0.5, 0.5, 0.5396], ["N", 0.6667, 0.8333, 0.5396], ["N", 0.5, 0.0, 0.5396], ["N", 0.6667, 0.3333, 0.5396], ["N", 0.8333, 0.6667, 0.5396], ["N", 0.8333, 0.1667, 0.5396], ["Ga", 0.0, 0.5, 0.4971], ["Ga", 0.1667, 0.8333, 0.4971], ["Ga", 0.0, 0.0, 0.4971], ["Ga", 0.1667, 0.3333, 0.4971], ["Ga", 0.3333, 0.6667, 0.4971], ["Ga", 0.3333, 0.1667, 0.4971], ["Ga", 0.5, 0.5, 0.4971], ["Ga", 0.6667, 0.8333, 0.4971], ["Ga", 0.5, 0.0, 0.4971], ["Ga", 0.6667, 0.3333, 0.4971], ["Ga", 0.8333, 0.6667, 0.4971], ["Ga", 0.8333, 0.1667, 0.4971], ["N", 0.1667, 0.6667, 0.4832], ["N", 0.3333, 1.0, 0.4832], ["N", 0.1667, 0.1667, 0.4832], ["N", 0.3333, 0.5, 0.4832], ["N", 0.5, 0.8333, 0.4832], ["N", 0.5, 0.3333, 0.4832], ["N", 0.6667, 0.6667, 0.4832], ["N", 0.8333, 1.0, 0.4832], ["N", 0.6667, 0.1667, 0.4832], ["N", 0.8333, 0.5, 0.4832], ["N", 0.0, 0.8333, 0.4832], ["N", 1.0, 0.3333, 0.4832], ["Ga", 0.1667, 0.6667, 0.4406], ["Ga", 0.3333, 1.0, 0.4406], ["Ga", 0.1667, 0.1667, 0.4406], ["Ga", 0.3333, 0.5, 0.4406], ["Ga", 0.5, 0.8333, 0.4406], ["Ga", 0.5, 0.3333, 0.4406], ["Ga", 0.6667, 0.6667, 0.4406], ["Ga", 0.8333, 1.0, 0.4406], ["Ga", 0.6667, 0.1667, 0.4406], ["Ga", 0.8333, 0.5, 0.4406], ["Ga", 0.0, 0.8333, 0.4406], ["Ga", 1.0, 0.3333, 0.4406], ["N", 0.0, 0.5, 0.4267], ["N", 0.1667, 0.8333, 0.4267], ["N", 0.0, 0.0, 0.4267], ["N", 0.1667, 0.3333, 0.4267], ["N", 0.3333, 0.6667, 0.4267], ["N", 0.3333, 0.1667, 0.4267], ["N", 0.5, 0.5, 0.4267], ["N", 0.6667, 0.8333, 0.4267], ["N", 0.5, 0.0, 0.4267], ["N", 0.6667, 0.3333, 0.4267], ["N", 0.8333, 0.6667, 0.4267], ["N", 0.8333, 0.1667, 0.4267], ["Ga", 0.0, 0.5, 0.3841], ["Ga", 0.1667, 0.8333, 0.3841], ["Ga", 0.0, 0.0, 0.3841], ["Ga", 0.1667, 0.3333, 0.3841], ["Ga", 0.3333, 0.6667, 0.3841], ["Ga", 0.3333, 0.1667, 0.3841], ["Ga", 0.5, 0.5, 0.3841], ["Ga", 0.6667, 0.8333, 0.3841], ["Ga", 0.5, 0.0, 0.3841], ["Ga", 0.6667, 0.3333, 0.3841], ["Ga", 0.8333, 0.6667, 0.3841], ["Ga", 0.8333, 0.1667, 0.3841], ["N", 0.1667, 0.6667, 0.3702], ["N", 0.3333, 1.0, 0.3702], ["N", 0.1667, 0.1667, 0.3702], ["N", 0.3333, 0.5, 0.3702], ["N", 0.5, 0.8333, 0.3702], ["N", 0.5, 0.3333, 0.3702], ["N", 0.6667, 0.6667, 0.3702], ["N", 0.8333, 1.0, 0.3702], ["N", 0.6667, 0.1667, 0.3702], ["N", 0.8333, 0.5, 0.3702], ["N", 0.0, 0.8333, 0.3702], ["N", 1.0, 0.3333, 0.3702], ["H", 0.3333, 1.0, 0.3481], ["H", 0.1667, 0.1667, 0.3481], ["H", 0.3333, 0.5, 0.3481], ["H", 0.5, 0.8333, 0.3481], ["H", 0.6667, 0.6667, 0.3481], ["H", 0.6667, 0.1667, 0.3481], ["H", 0.8333, 0.5, 0.3481], ["H", 0.0, 0.8333, 0.3481], ["H", 1.0, 0.3333, 0.3481], ["Ga", 0.0028, 0.4933, 0.9962], ["Ga", 0.158, 0.8213, 0.9981], ["Ga", 0.0045, 0.9992, 0.0007], ["Ga", 0.1663, 0.3328, 0.9978], ["Ga", 0.3394, 0.6613, 0.9984], ["Ga", 0.3411, 0.1685, 0.0004], ["Ga", 0.4937, 0.4891, 0.0041], ["Ga", 0.671, 0.8375, 0.0032], ["Ga", 0.5, 0.0004, 0.0068], ["Ga", 0.6721, 0.3356, 0.9981], ["Ga", 0.823, 0.6602, 0.001], ["Ga", 0.8313, 0.1632, 0.9965], ["N", 0.1708, 0.6619, 0.0119], ["N", 0.3271, 0.9925, 0.0124], ["N", 0.1714, 0.1669, 0.0133], ["N", 0.329, 0.4941, 0.015], ["N", 0.4999, 0.8331, 0.0146], ["N", 0.5055, 0.3289, 0.0156], ["N", 0.6593, 0.6639, 0.0154], ["N", 0.8395, 0.0032, 0.0139], ["N", 0.667, 0.1669, 0.0143], ["N", 0.8389, 0.5014, 0.0132], ["N", 0.996, 0.828, 0.0137], ["N", 0.9975, 0.327, 0.0129], ["Ga", 0.1666, 0.665, 0.0551], ["Ga", 0.3305, 0.9988, 0.0567], ["Ga", 0.1674, 0.1678, 0.0559], ["Ga", 0.3316, 0.4988, 0.0568], ["Ga", 0.4992, 0.8315, 0.0575], ["Ga", 0.5015, 0.3323, 0.0572], ["Ga", 0.6662, 0.6662, 0.0575], ["Ga", 0.8353, 0.0023, 0.0564], ["Ga", 0.6691, 0.169, 0.0568], ["Ga", 0.8349, 0.5, 0.0557], ["Ga", 0.9995, 0.8326, 0.0562], ["Ga", 0.9999, 0.3328, 0.0552], ["N", 0.0, 0.5, 0.0704], ["N", 0.1667, 0.8333, 0.0704], ["N", 0.0, 0.0, 0.0704], ["N", 0.1667, 0.3333, 0.0704], ["N", 0.3333, 0.6667, 0.0704], ["N", 0.3333, 0.1667, 0.0704], ["N", 0.5, 0.5, 0.0704], ["N", 0.6667, 0.8333, 0.0704], ["N", 0.5, 0.0, 0.0704], ["N", 0.6667, 0.3333, 0.0704], ["N", 0.8333, 0.6667, 0.0704], ["N", 0.8333, 0.1667, 0.0704], ["Ga", 0.0, 0.5, 0.1129], ["Ga", 0.1667, 0.8333, 0.1129], ["Ga", 0.0, 0.0, 0.1129], ["Ga", 0.1667, 0.3333, 0.1129], ["Ga", 0.3333, 0.6667, 0.1129], ["Ga", 0.3333, 0.1667, 0.1129], ["Ga", 0.5, 0.5, 0.1129], ["Ga", 0.6667, 0.8333, 0.1129], ["Ga", 0.5, 0.0, 0.1129], ["Ga", 0.6667, 0.3333, 0.1129], ["Ga", 0.8333, 0.6667, 0.1129], ["Ga", 0.8333, 0.1667, 0.1129], ["N", 0.1667, 0.6667, 0.1269], ["N", 0.3333, 1.0, 0.1269], ["N", 0.1667, 0.1667, 0.1269], ["N", 0.3333, 0.5, 0.1269], ["N", 0.5, 0.8333, 0.1269], ["N", 0.5, 0.3333, 0.1269], ["N", 0.6667, 0.6667, 0.1269], ["N", 0.8333, 1.0, 0.1269], ["N", 0.6667, 0.1667, 0.1269], ["N", 0.8333, 0.5, 0.1269], ["N", 0.0, 0.8333, 0.1269], ["N", 1.0, 0.3333, 0.1269], ["Ga", 0.1667, 0.6667, 0.1694], ["Ga", 0.3333, 1.0, 0.1694], ["Ga", 0.1667, 0.1667, 0.1694], ["Ga", 0.3333, 0.5, 0.1694], ["Ga", 0.5, 0.8333, 0.1694], ["Ga", 0.5, 0.3333, 0.1694], ["Ga", 0.6667, 0.6667, 0.1694], ["Ga", 0.8333, 1.0, 0.1694], ["Ga", 0.6667, 0.1667, 0.1694], ["Ga", 0.8333, 0.5, 0.1694], ["Ga", 0.0, 0.8333, 0.1694], ["Ga", 1.0, 0.3333, 0.1694], ["N", 0.0, 0.5, 0.1833], ["N", 0.1667, 0.8333, 0.1833], ["N", 0.0, 0.0, 0.1833], ["N", 0.1667, 0.3333, 0.1833], ["N", 0.3333, 0.6667, 0.1833], ["N", 0.3333, 0.1667, 0.1833], ["N", 0.5, 0.5, 0.1833], ["N", 0.6667, 0.8333, 0.1833], ["N", 0.5, 0.0, 0.1833], ["N", 0.6667, 0.3333, 0.1833], ["N", 0.8333, 0.6667, 0.1833], ["N", 0.8333, 0.1667, 0.1833], ["Ga", 0.0, 0.5, 0.2259], ["Ga", 0.1667, 0.8333, 0.2259], ["Ga", 0.0, 0.0, 0.2259], ["Ga", 0.1667, 0.3333, 0.2259], ["Ga", 0.3333, 0.6667, 0.2259], ["Ga", 0.3333, 0.1667, 0.2259], ["Ga", 0.5, 0.5, 0.2259], ["Ga", 0.6667, 0.8333, 0.2259], ["Ga", 0.5, 0.0, 0.2259], ["Ga", 0.6667, 0.3333, 0.2259], ["Ga", 0.8333, 0.6667, 0.2259], ["Ga", 0.8333, 0.1667, 0.2259], ["N", 0.1667, 0.6667, 0.2398], ["N", 0.3333, 1.0, 0.2398], ["N", 0.1667, 0.1667, 0.2398], ["N", 0.3333, 0.5, 0.2398], ["N", 0.5, 0.8333, 0.2398], ["N", 0.5, 0.3333, 0.2398], ["N", 0.6667, 0.6667, 0.2398], ["N", 0.8333, 1.0, 0.2398], ["N", 0.6667, 0.1667, 0.2398], ["N", 0.8333, 0.5, 0.2398], ["N", 0.0, 0.8333, 0.2398], ["N", 1.0, 0.3333, 0.2398], ["H", 0.3333, 1.0, 0.262], ["H", 0.1667, 0.1667, 0.262], ["H", 0.3333, 0.5, 0.262], ["H", 0.5, 0.8333, 0.262], ["H", 0.6667, 0.6667, 0.262], ["H", 0.6667, 0.1667, 0.262], ["H", 0.8333, 0.5, 0.262], ["H", 0.0, 0.8333, 0.262], ["H", 1.0, 0.3333, 0.262], ["O", 0.1477, 0.8651, 0.8206], ["Zr", 0.0119, 0.6801, 0.6764], ["N", 0.3543, 0.1228, 0.853], ["Al", 0.4689, 0.228, 0.7664], ["N", 0.3834, 0.5305, 0.8027], ["O", 0.0052, 0.8362, 0.7007], ["O", 0.534, 0.7481, 0.9083], ["O", 0.628, 0.2662, 0.8991], ["O", 0.4239, 0.6196, 0.7454], ["O", 0.9636, 0.6744, 0.913], ["N", 0.4787, 0.838, 0.6985], ["O", 0.5574, 0.0566, 0.8632], ["O", 0.4681, 0.418, 0.853], ["O", 0.5833, 0.5376, 0.9104], ["Zr", 0.9326, 0.8, 0.9369], ["O", 0.1926, 0.6202, 0.9143], ["O", 0.011, 0.3591, 0.8041], ["Zr", 0.1699, 0.491, 0.6698], ["N", 0.6803, 0.8574, 0.6519], ["Al", 0.9689, 0.4785, 0.7345], ["O", 0.3005, 0.4583, 0.8883], ["O", 0.1636, 0.31, 0.7573], ["O", 0.6209, 0.8161, 0.7864], ["O", 0.909, 0.3379, 0.905], ["O", 0.1459, 0.5433, 0.7443], ["Zr", 0.4369, 0.0891, 0.894], ["Zr", 0.1716, 0.9592, 0.728], ["O", 0.4656, 0.3612, 0.7475], ["N", 0.8786, 0.5428, 0.7103], ["Zr", 0.508, 0.6717, 0.671], ["O", 0.8011, 0.1861, 0.6532], ["O", 0.6235, 0.6883, 0.8346], ["Al", 0.1908, 0.9471, 0.854], ["O", 0.4964, 0.4691, 0.964], ["O", 0.7281, 0.6164, 0.7903], ["O", 0.0795, 0.0077, 0.8655], ["Zr", 0.8466, 0.855, 0.6767], ["O", 0.1762, 0.243, 0.8278], ["O", 0.4892, 0.2826, 0.8022], ["Zr", 0.117, 0.4007, 0.9206], ["O", 0.7767, 0.674, 0.9619], ["O", 0.0664, 0.7872, 0.7578], ["O", 0.6779, 0.8526, 0.9627], ["O", 0.6659, 0.715, 0.7021], ["O", 0.2953, 0.1415, 0.6465], ["O", 0.4754, 0.9951, 0.6512], ["Zr", 0.7602, 0.2186, 0.8719], ["Zr", 0.6218, 0.7925, 0.7403], ["Al", 0.747, 0.782, 0.8039], ["O", 0.8758, 0.1476, 0.7731], ["N", 0.9816, 0.488, 0.6546], ["Al", 0.3373, 0.8296, 0.6707], ["O", 0.6061, 0.186, 0.7625], ["O", 0.3278, 0.0491, 0.762], ["O", 0.438, 0.9336, 0.8066], ["O", 0.3965, 0.6572, 0.9611], ["O", 0.0364, 0.9963, 0.9598], ["O", 0.6196, 0.1644, 0.6976], ["Zr", 0.1442, 0.1702, 0.6742], ["O", 0.898, 0.3091, 0.7187], ["Zr", 0.8593, 0.6557, 0.7517], ["N", 0.3292, 0.665, 0.6491], ["Zr", 0.6609, 0.9831, 0.9332], ["Zr", 0.2639, 0.2501, 0.8671], ["N", 0.8801, 0.0377, 0.6952], ["Zr", 0.3208, 0.3863, 0.727], ["O", 0.1207, 0.3124, 0.7001], ["O", 0.245, 0.6695, 0.8005], ["N", 0.0958, 0.2063, 0.9019], ["O", 0.3532, 0.2794, 0.6928], ["O", 0.6796, 0.9978, 0.7315], ["N", 0.7236, 0.2613, 0.8271], ["Zr", 0.4511, 0.7366, 0.815], ["Zr", 0.5644, 0.6577, 0.9453], ["N", 0.1747, 0.329, 0.9562], ["Zr", 0.9615, 0.1679, 0.7307], ["Al", 0.0667, 0.6368, 0.9359], ["Zr", 0.2395, 0.8404, 0.7879], ["O", 0.3497, 0.8231, 0.749], ["N", 0.3355, 0.9987, 0.7019], ["Zr", 0.4982, 0.592, 0.8765], ["O", 0.3527, 0.2164, 0.9074], ["N", 0.4663, 0.957, 0.9223], ["Zr", 0.9311, 0.0399, 0.8837], ["O", 0.335, 0.5435, 0.6985], ["O", 0.2619, 0.879, 0.8799], ["Zr", 0.8044, 0.2849, 0.7875], ["O", 0.8987, 0.9373, 0.8107], ["O", 0.0092, 0.0031, 0.6485], ["N", 0.6899, 0.3516, 0.9575], ["O", 0.1841, 0.8184, 0.6503], ["Zr", 0.5426, 0.3559, 0.9348], ["O", 0.1929, 0.6817, 0.6955], ["O", 0.754, 0.0559, 0.895], ["Zr", 0.1889, 0.171, 0.94], ["Zr", 0.4943, 0.0095, 0.7322], ["Zr", 0.1922, 0.4733, 0.7844], ["Zr", 0.9835, 0.1433, 0.8127], ["Zr", 0.6784, 0.01, 0.6813], ["O", 0.6405, 0.3252, 0.6528], ["Zr", 0.4467, 0.1697, 0.6749], ["O", 0.8075, 0.8014, 0.7498], ["O", 0.891, 0.146, 0.8492], ["O", 0.8677, 0.6982, 0.6507], ["Zr", 0.8006, 0.3461, 0.6796], ["Zr", 0.3619, 0.7813, 0.8973], ["O", 0.8452, 0.8755, 0.91], ["Al", 0.8313, 0.3271, 0.9423], ["O", 0.8791, 0.4761, 0.7674], ["O", 0.5098, 0.5261, 0.6479], ["N", 0.0032, 0.4718, 0.9551], ["O", 0.1262, 0.107, 0.7217], ["Al", 0.312, 0.6769, 0.7248], ["O", 0.4169, 0.7221, 0.858], ["O", 0.3666, 0.1876, 0.9602], ["N", 0.7895, 0.1527, 0.9566], ["Zr", 0.5288, 0.4817, 0.8119], ["O", 0.1098, 0.784, 0.9589], ["O", 0.1625, 0.3257, 0.6463], ["Zr", 0.5053, 0.1235, 0.8264]]}, "structure_after_r2scan": {"lattice_angstrom": [[9.567, 5.524, 0.0], [-9.567, 5.524, 0.0], [0.0, 0.0, 45.995]], "sites_fractional": [["Ga", 0.9969, 0.5004, 0.6118], ["Ga", 0.1675, 0.8336, 0.6099], ["Ga", 0.9996, 0.003, 0.6113], ["Ga", 0.1672, 0.3364, 0.606], ["Ga", 0.3326, 0.6686, 0.6093], ["Ga", 0.3298, 0.167, 0.6063], ["Ga", 0.4993, 0.5028, 0.609], ["Ga", 0.669, 0.8389, 0.6111], ["Ga", 0.4967, 0.0004, 0.6099], ["Ga", 0.6626, 0.3351, 0.6114], ["Ga", 0.8333, 0.6728, 0.6113], ["Ga", 0.8308, 0.1716, 0.6125], ["N", 0.1623, 0.6648, 0.5957], ["N", 0.3317, 0.9999, 0.5953], ["N", 0.1625, 0.1662, 0.5948], ["N", 0.3341, 0.5031, 0.5944], ["N", 0.5016, 0.837, 0.596], ["N", 0.4994, 0.3353, 0.5958], ["N", 0.6689, 0.672, 0.5962], ["N", 0.8353, 0.0071, 0.5973], ["N", 0.6643, 0.1693, 0.597], ["N", 0.8303, 0.5025, 0.5978], ["N", 0.0016, 0.838, 0.5969], ["N", 0.9959, 0.3345, 0.5965], ["Ga", 0.1658, 0.6659, 0.5537], ["Ga", 0.3332, 0.9989, 0.5531], ["Ga", 0.1651, 0.1657, 0.5527], ["Ga", 0.3342, 0.5012, 0.5528], ["Ga", 0.5006, 0.8338, 0.5537], ["Ga", 0.5011, 0.3344, 0.5533], ["Ga", 0.6677, 0.6681, 0.5539], ["Ga", 0.8337, 0.0014, 0.5544], ["Ga", 0.6665, 0.167, 0.5542], ["Ga", 0.8331, 0.5006, 0.5545], ["Ga", 0.0003, 0.8341, 0.5541], ["Ga", 0.9981, 0.3334, 0.5538], ["N", 0.0, 0.5, 0.5396], ["N", 0.1667, 0.8333, 0.5396], ["N", 0.0, 0.0, 0.5396], ["N", 0.1667, 0.3333, 0.5396], ["N", 0.3333, 0.6667, 0.5396], ["N", 0.3333, 0.1667, 0.5396], ["N", 0.5, 0.5, 0.5396], ["N", 0.6667, 0.8333, 0.5396], ["N", 0.5, 0.0, 0.5396], ["N", 0.6667, 0.3333, 0.5396], ["N", 0.8333, 0.6667, 0.5396], ["N", 0.8333, 0.1667, 0.5396], ["Ga", 0.0, 0.5, 0.4971], ["Ga", 0.1667, 0.8333, 0.4971], ["Ga", 0.0, 0.0, 0.4971], ["Ga", 0.1667, 0.3333, 0.4971], ["Ga", 0.3333, 0.6667, 0.4971], ["Ga", 0.3333, 0.1667, 0.4971], ["Ga", 0.5, 0.5, 0.4971], ["Ga", 0.6667, 0.8333, 0.4971], ["Ga", 0.5, 0.0, 0.4971], ["Ga", 0.6667, 0.3333, 0.4971], ["Ga", 0.8333, 0.6667, 0.4971], ["Ga", 0.8333, 0.1667, 0.4971], ["N", 0.1667, 0.6667, 0.4832], ["N", 0.3333, 1.0, 0.4832], ["N", 0.1667, 0.1667, 0.4832], ["N", 0.3333, 0.5, 0.4832], ["N", 0.5, 0.8333, 0.4832], ["N", 0.5, 0.3333, 0.4832], ["N", 0.6667, 0.6667, 0.4832], ["N", 0.8333, 1.0, 0.4832], ["N", 0.6667, 0.1667, 0.4832], ["N", 0.8333, 0.5, 0.4832], ["N", 0.0, 0.8333, 0.4832], ["N", 1.0, 0.3333, 0.4832], ["Ga", 0.1667, 0.6667, 0.4406], ["Ga", 0.3333, 1.0, 0.4406], ["Ga", 0.1667, 0.1667, 0.4406], ["Ga", 0.3333, 0.5, 0.4406], ["Ga", 0.5, 0.8333, 0.4406], ["Ga", 0.5, 0.3333, 0.4406], ["Ga", 0.6667, 0.6667, 0.4406], ["Ga", 0.8333, 1.0, 0.4406], ["Ga", 0.6667, 0.1667, 0.4406], ["Ga", 0.8333, 0.5, 0.4406], ["Ga", 0.0, 0.8333, 0.4406], ["Ga", 1.0, 0.3333, 0.4406], ["N", 0.0, 0.5, 0.4267], ["N", 0.1667, 0.8333, 0.4267], ["N", 0.0, 0.0, 0.4267], ["N", 0.1667, 0.3333, 0.4267], ["N", 0.3333, 0.6667, 0.4267], ["N", 0.3333, 0.1667, 0.4267], ["N", 0.5, 0.5, 0.4267], ["N", 0.6667, 0.8333, 0.4267], ["N", 0.5, 0.0, 0.4267], ["N", 0.6667, 0.3333, 0.4267], ["N", 0.8333, 0.6667, 0.4267], ["N", 0.8333, 0.1667, 0.4267], ["Ga", 0.0, 0.5, 0.3841], ["Ga", 0.1667, 0.8333, 0.3841], ["Ga", 0.0, 0.0, 0.3841], ["Ga", 0.1667, 0.3333, 0.3841], ["Ga", 0.3333, 0.6667, 0.3841], ["Ga", 0.3333, 0.1667, 0.3841], ["Ga", 0.5, 0.5, 0.3841], ["Ga", 0.6667, 0.8333, 0.3841], ["Ga", 0.5, 0.0, 0.3841], ["Ga", 0.6667, 0.3333, 0.3841], ["Ga", 0.8333, 0.6667, 0.3841], ["Ga", 0.8333, 0.1667, 0.3841], ["N", 0.1667, 0.6667, 0.3702], ["N", 0.3333, 1.0, 0.3702], ["N", 0.1667, 0.1667, 0.3702], ["N", 0.3333, 0.5, 0.3702], ["N", 0.5, 0.8333, 0.3702], ["N", 0.5, 0.3333, 0.3702], ["N", 0.6667, 0.6667, 0.3702], ["N", 0.8333, 1.0, 0.3702], ["N", 0.6667, 0.1667, 0.3702], ["N", 0.8333, 0.5, 0.3702], ["N", 0.0, 0.8333, 0.3702], ["N", 1.0, 0.3333, 0.3702], ["H", 0.3333, 1.0, 0.3481], ["H", 0.1667, 0.1667, 0.3481], ["H", 0.3333, 0.5, 0.3481], ["H", 0.5, 0.8333, 0.3481], ["H", 0.6667, 0.6667, 0.3481], ["H", 0.6667, 0.1667, 0.3481], ["H", 0.8333, 0.5, 0.3481], ["H", 0.0, 0.8333, 0.3481], ["H", 1.0, 0.3333, 0.3481], ["Ga", 0.0033, 0.4934, 0.9961], ["Ga", 0.1592, 0.8215, 0.998], ["Ga", 0.0056, 0.9986, 0.0006], ["Ga", 0.1665, 0.3326, 0.9974], ["Ga", 0.3408, 0.6612, 0.9985], ["Ga", 0.3413, 0.1689, 0.0005], ["Ga", 0.4952, 0.4893, 0.0038], ["Ga", 0.6721, 0.8378, 0.0029], ["Ga", 0.5014, 0.0007, 0.0061], ["Ga", 0.673, 0.3355, 0.9979], ["Ga", 0.8254, 0.6615, 0.0007], ["Ga", 0.8322, 0.1635, 0.9963], ["N", 0.1721, 0.6621, 0.012], ["N", 0.3282, 0.9928, 0.0124], ["N", 0.1717, 0.1669, 0.0134], ["N", 0.3302, 0.4935, 0.0149], ["N", 0.5015, 0.8338, 0.0145], ["N", 0.5065, 0.3292, 0.0156], ["N", 0.6611, 0.6643, 0.0152], ["N", 0.8407, 0.0032, 0.0138], ["N", 0.6683, 0.167, 0.0142], ["N", 0.8396, 0.502, 0.0131], ["N", 0.9976, 0.8281, 0.0138], ["N", 0.9986, 0.3275, 0.0129], ["Ga", 0.1667, 0.6649, 0.055], ["Ga", 0.3308, 0.9987, 0.0564], ["Ga", 0.1673, 0.168, 0.0558], ["Ga", 0.3316, 0.4986, 0.0566], ["Ga", 0.4993, 0.8318, 0.0572], ["Ga", 0.5016, 0.3325, 0.0571], ["Ga", 0.6664, 0.6662, 0.0572], ["Ga", 0.8355, 0.0024, 0.0562], ["Ga", 0.6691, 0.169, 0.0565], ["Ga", 0.8349, 0.5002, 0.0555], ["Ga", 0.9995, 0.8325, 0.0562], ["Ga", 0.0, 0.3328, 0.0551], ["N", 0.0, 0.5, 0.0704], ["N", 0.1667, 0.8333, 0.0704], ["N", 0.0, 0.0, 0.0704], ["N", 0.1667, 0.3333, 0.0704], ["N", 0.3333, 0.6667, 0.0704], ["N", 0.3333, 0.1667, 0.0704], ["N", 0.5, 0.5, 0.0704], ["N", 0.6667, 0.8333, 0.0704], ["N", 0.5, 0.0, 0.0704], ["N", 0.6667, 0.3333, 0.0704], ["N", 0.8333, 0.6667, 0.0704], ["N", 0.8333, 0.1667, 0.0704], ["Ga", 0.0, 0.5, 0.1129], ["Ga", 0.1667, 0.8333, 0.1129], ["Ga", 0.0, 0.0, 0.1129], ["Ga", 0.1667, 0.3333, 0.1129], ["Ga", 0.3333, 0.6667, 0.1129], ["Ga", 0.3333, 0.1667, 0.1129], ["Ga", 0.5, 0.5, 0.1129], ["Ga", 0.6667, 0.8333, 0.1129], ["Ga", 0.5, 0.0, 0.1129], ["Ga", 0.6667, 0.3333, 0.1129], ["Ga", 0.8333, 0.6667, 0.1129], ["Ga", 0.8333, 0.1667, 0.1129], ["N", 0.1667, 0.6667, 0.1269], ["N", 0.3333, 1.0, 0.1269], ["N", 0.1667, 0.1667, 0.1269], ["N", 0.3333, 0.5, 0.1269], ["N", 0.5, 0.8333, 0.1269], ["N", 0.5, 0.3333, 0.1269], ["N", 0.6667, 0.6667, 0.1269], ["N", 0.8333, 1.0, 0.1269], ["N", 0.6667, 0.1667, 0.1269], ["N", 0.8333, 0.5, 0.1269], ["N", 0.0, 0.8333, 0.1269], ["N", 1.0, 0.3333, 0.1269], ["Ga", 0.1667, 0.6667, 0.1694], ["Ga", 0.3333, 1.0, 0.1694], ["Ga", 0.1667, 0.1667, 0.1694], ["Ga", 0.3333, 0.5, 0.1694], ["Ga", 0.5, 0.8333, 0.1694], ["Ga", 0.5, 0.3333, 0.1694], ["Ga", 0.6667, 0.6667, 0.1694], ["Ga", 0.8333, 1.0, 0.1694], ["Ga", 0.6667, 0.1667, 0.1694], ["Ga", 0.8333, 0.5, 0.1694], ["Ga", 0.0, 0.8333, 0.1694], ["Ga", 1.0, 0.3333, 0.1694], ["N", 0.0, 0.5, 0.1833], ["N", 0.1667, 0.8333, 0.1833], ["N", 0.0, 0.0, 0.1833], ["N", 0.1667, 0.3333, 0.1833], ["N", 0.3333, 0.6667, 0.1833], ["N", 0.3333, 0.1667, 0.1833], ["N", 0.5, 0.5, 0.1833], ["N", 0.6667, 0.8333, 0.1833], ["N", 0.5, 0.0, 0.1833], ["N", 0.6667, 0.3333, 0.1833], ["N", 0.8333, 0.6667, 0.1833], ["N", 0.8333, 0.1667, 0.1833], ["Ga", 0.0, 0.5, 0.2259], ["Ga", 0.1667, 0.8333, 0.2259], ["Ga", 0.0, 0.0, 0.2259], ["Ga", 0.1667, 0.3333, 0.2259], ["Ga", 0.3333, 0.6667, 0.2259], ["Ga", 0.3333, 0.1667, 0.2259], ["Ga", 0.5, 0.5, 0.2259], ["Ga", 0.6667, 0.8333, 0.2259], ["Ga", 0.5, 0.0, 0.2259], ["Ga", 0.6667, 0.3333, 0.2259], ["Ga", 0.8333, 0.6667, 0.2259], ["Ga", 0.8333, 0.1667, 0.2259], ["N", 0.1667, 0.6667, 0.2398], ["N", 0.3333, 1.0, 0.2398], ["N", 0.1667, 0.1667, 0.2398], ["N", 0.3333, 0.5, 0.2398], ["N", 0.5, 0.8333, 0.2398], ["N", 0.5, 0.3333, 0.2398], ["N", 0.6667, 0.6667, 0.2398], ["N", 0.8333, 1.0, 0.2398], ["N", 0.6667, 0.1667, 0.2398], ["N", 0.8333, 0.5, 0.2398], ["N", 0.0, 0.8333, 0.2398], ["N", 1.0, 0.3333, 0.2398], ["H", 0.3333, 1.0, 0.262], ["H", 0.1667, 0.1667, 0.262], ["H", 0.3333, 0.5, 0.262], ["H", 0.5, 0.8333, 0.262], ["H", 0.6667, 0.6667, 0.262], ["H", 0.6667, 0.1667, 0.262], ["H", 0.8333, 0.5, 0.262], ["H", 0.0, 0.8333, 0.262], ["H", 1.0, 0.3333, 0.262], ["O", 0.1418, 0.8596, 0.8218], ["Zr", 0.0047, 0.6777, 0.6752], ["N", 0.3576, 0.1185, 0.8527], ["Al", 0.472, 0.2474, 0.7661], ["N", 0.3791, 0.528, 0.8043], ["O", 0.9852, 0.8104, 0.7043], ["O", 0.5385, 0.7462, 0.9081], ["O", 0.6331, 0.267, 0.8986], ["O", 0.4218, 0.6375, 0.7471], ["O", 0.9665, 0.6744, 0.9128], ["N", 0.4819, 0.8464, 0.7007], ["O", 0.5661, 0.0618, 0.8617], ["O", 0.4677, 0.4138, 0.8524], ["O", 0.5869, 0.5361, 0.9104], ["Zr", 0.9366, 0.802, 0.9359], ["O", 0.1963, 0.6207, 0.9149], ["O", 0.0132, 0.3541, 0.802], ["Zr", 0.1733, 0.4975, 0.6707], ["N", 0.6817, 0.8551, 0.6527], ["Al", 0.9701, 0.4771, 0.7338], ["O", 0.3039, 0.457, 0.8891], ["O", 0.1835, 0.3138, 0.7561], ["O", 0.6222, 0.8038, 0.7883], ["O", 0.9118, 0.339, 0.9047], ["O", 0.1472, 0.544, 0.7435], ["Zr", 0.4454, 0.0886, 0.8932], ["Zr", 0.1717, 0.9515, 0.7268], ["O", 0.488, 0.4029, 0.7531], ["N", 0.8745, 0.529, 0.7083], ["Zr", 0.5112, 0.6684, 0.671], ["O", 0.8046, 0.1828, 0.6531], ["O", 0.6248, 0.68, 0.8354], ["Al", 0.1956, 0.9429, 0.8549], ["O", 0.5025, 0.4696, 0.964], ["O", 0.7366, 0.6179, 0.7908], ["O", 0.0904, 0.0027, 0.8699], ["Zr", 0.845, 0.8607, 0.6824], ["O", 0.1739, 0.2292, 0.8282], ["O", 0.4813, 0.2784, 0.8032], ["Zr", 0.1201, 0.4003, 0.92], ["O", 0.7836, 0.6787, 0.9617], ["O", 0.0575, 0.7889, 0.7594], ["O", 0.679, 0.8521, 0.9628], ["O", 0.6607, 0.7037, 0.7028], ["O", 0.3132, 0.1625, 0.6463], ["O", 0.4773, 0.9965, 0.6507], ["Zr", 0.7683, 0.2223, 0.8704], ["Zr", 0.63, 0.8102, 0.7413], ["Al", 0.7512, 0.7785, 0.8057], ["O", 0.8922, 0.1455, 0.7701], ["N", 0.984, 0.4888, 0.6545], ["Al", 0.3316, 0.8377, 0.672], ["O", 0.607, 0.2076, 0.7613], ["O", 0.3317, 0.0775, 0.7565], ["O", 0.4295, 0.9314, 0.8047], ["O", 0.4002, 0.6546, 0.9617], ["O", 0.0407, 0.9953, 0.9602], ["O", 0.6181, 0.1642, 0.6993], ["Zr", 0.1731, 0.188, 0.6733], ["O", 0.9055, 0.3069, 0.7184], ["Zr", 0.8552, 0.6577, 0.7511], ["N", 0.3329, 0.6705, 0.65], ["Zr", 0.6716, 0.9834, 0.9318], ["Zr", 0.2696, 0.2463, 0.867], ["N", 0.811, 0.0026, 0.7054], ["Zr", 0.3426, 0.4116, 0.7286], ["O", 0.1335, 0.3149, 0.6997], ["O", 0.2407, 0.664, 0.8009], ["N", 0.0981, 0.2059, 0.9018], ["O", 0.369, 0.2804, 0.6978], ["O", 0.6265, 0.9815, 0.751], ["N", 0.7278, 0.257, 0.8239], ["Zr", 0.4519, 0.7356, 0.8149], ["Zr", 0.5675, 0.6574, 0.9451], ["N", 0.175, 0.3264, 0.9561], ["Zr", 0.9714, 0.1677, 0.7296], ["Al", 0.069, 0.6363, 0.9358], ["Zr", 0.2255, 0.8261, 0.7889], ["O", 0.3146, 0.8326, 0.7463], ["N", 0.3224, 0.9888, 0.6975], ["Zr", 0.501, 0.5877, 0.876], ["O", 0.3568, 0.2127, 0.9073], ["N", 0.476, 0.9575, 0.9219], ["Zr", 0.9359, 0.0395, 0.8822], ["O", 0.3409, 0.5545, 0.6992], ["O", 0.2693, 0.876, 0.8801], ["Zr", 0.8041, 0.2805, 0.7844], ["O", 0.893, 0.9371, 0.8157], ["O", 0.008, 0.0178, 0.6529], ["N", 0.6898, 0.3478, 0.9575], ["O", 0.1782, 0.818, 0.6498], ["Zr", 0.5437, 0.3533, 0.9346], ["O", 0.1904, 0.6843, 0.6952], ["O", 0.7608, 0.0598, 0.8935], ["Zr", 0.1894, 0.169, 0.9394], ["Zr", 0.49, 0.0197, 0.7347], ["Zr", 0.1951, 0.4741, 0.7835], ["Zr", 0.9853, 0.1442, 0.8125], ["Zr", 0.6603, 0.004, 0.6778], ["O", 0.6448, 0.3227, 0.6528], ["Zr", 0.4549, 0.1733, 0.6757], ["O", 0.8098, 0.8078, 0.7513], ["O", 0.9051, 0.1608, 0.8496], ["O", 0.8627, 0.7051, 0.6516], ["Zr", 0.8058, 0.3475, 0.6804], ["Zr", 0.367, 0.7785, 0.8975], ["O", 0.8453, 0.8824, 0.911], ["Al", 0.8323, 0.3262, 0.9417], ["O", 0.8811, 0.4764, 0.7662], ["O", 0.5038, 0.5184, 0.6482], ["N", 0.0037, 0.4711, 0.9553], ["O", 0.0974, 0.0788, 0.7144], ["Al", 0.3121, 0.6899, 0.7251], ["O", 0.4226, 0.7215, 0.858], ["O", 0.3663, 0.189, 0.9607], ["N", 0.7926, 0.152, 0.9564], ["Zr", 0.5296, 0.4815, 0.8106], ["O", 0.1112, 0.7831, 0.959], ["O", 0.1727, 0.3383, 0.6462], ["Zr", 0.5064, 0.1221, 0.8249]]}, "definitions": "The barrier for holes is the channel's valence edge less the insulator's, and that for electrons is the insulator's conduction edge less the channel's. By our own rule, the glass's valence edge passes over one filled level for every 20 anions, which in oxides usually puts it 0.2 to 0.7 eV under the highest, and with nitrogen can put it further. Its conduction edge passes over up to as many empty levels that are spread over fewer than ten atoms.", "run_times": ["r²SCAN and HSE06 on the channel's crystal (4 atoms): 11 s on 16 vCPUs (Intel Xeon).", "melt, quench and vibrations of the glass with PET-MAD, 6 runs (109 atoms): 1,829 to 2,073 s each on 4 vCPUs (AMD EPYC).", "r²SCAN relaxation of the glass in the DFT code, 6 runs (109 atoms): 206 to 485 s each on 16 vCPUs (AMD EPYC, Intel Xeon).", "levels of the glass in the DFT code, once with HSE06 and twice with dielectric-dependent PBE0, 6 runs (109 atoms): 236 to 750 s each on 16 vCPUs (AMD EPYC, Intel Xeon).", "melt and quench of the insulator on the channel with PET-MAD, 10 runs (288 atoms): 1,097 to 1,921 s each on 16 vCPUs (AMD EPYC, Intel Xeon).", "r²SCAN relaxation of the stack in the DFT code, 10 runs (378 atoms): 381 to 958 s each on 16 vCPUs (AMD EPYC, Intel Xeon)."]}